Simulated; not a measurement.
{"fragment": "I2", "formula": "I2", "face": "Mo₅Si₃(110)", "about": "Part of a network of reactions for the thermal atomic layer deposition of Mo5Si3 on itself. The slab was cut from the crystal at rev-vdW-DF2's lattice (a = 9.661, c = 4.905 Å), and is 6.8 Å thick, with its lowest 39% of atoms held and Si outermost. In rev-vdW-DF2 it had the lowest surface energy of 18 endings of 3 low-index faces that aren't polar, each in its smallest cell, at chemical potentials midway between those of the film's equilibria with its two neighbouring solids. In rev-vdW-DF2's tests of this slab with Cl, CO and an adatom, a finer k-mesh than the energies' moved an energy of adsorption by up to 0.01 eV (0.7%), a wider cell (where the site was the same) by 0.010 eV (0.5%), and more held layers by 0.11 eV (5.8%), where the percentages are of those energies' mean size.", "method": "Plane-wave PAW DFT. rev-vdW-DF2 made the structures and vibrations, from starts that learned potentials proposed, and r²SCAN+rVV10, optB88-vdW and RPBE are single points on those structures. optB88-vdW is close kin to rev-vdW-DF2, so their agreement shows little, and RPBE has no dispersion, so it binds large fragments too weakly. A star marks what is adsorbed. Each fragment is alone in its cell on a clean face, where a film that grows is crowded and rough. Energies are electronic, with no zero-point energy unless they say so. The slab is Mo30Si24, with its lowest 21 atoms held, in a cell of 1.01 nm² by 22.5 Å, with a dipole correction. Its k-mesh is 2×2 shifted for structures and 3×3 for energies, which are extrapolated from a Gaussian smearing of 0.2 eV. Each energy had a search for lower electronic states. rev-vdW-DF2's also tested for a magnet, and the other methods have spin only where it found one. Free molecules and solids were relaxed in rev-vdW-DF2 too, in cells and meshes of their own, and each method has one cutoff for them and the slab. Atoms count as bonded within 1.22 times the sum of their covalent radii plus 0.1 Å, and hollows of different stacking aren't told apart. Wavenumbers are with the slab held still, so by the reduced mass the stretch of a bond to one of its atoms is too low, by up to about half where that atom is much the lighter.", "search": "The learned potential PET-MAD relaxed 40 starts, which were made by docking it at random sites. Another learned potential relaxed 48 more starts. DFT relaxed 2 of the proposed structures.", "known_errors": ["Against 9 binding energies of H, O and small molecules on Ru, Rh and Ir, derived from measurements, the mean absolute error was 0.33 eV (29% of the mean size) in rev-vdW-DF2, 0.49 (43%) in r²SCAN+rVV10, 0.33 (29%) in optB88-vdW and 0.29 (25%) in RPBE. In rev-vdW-DF2, all of them were too strong. RPBE's error is mostly that of NH₃ and two alkanes, which it binds too weakly or not at all. In rev-vdW-DF2, 7 differences between them of over 0.2 eV (0.61 on average) were 25% off, and 100% had the right sign. So rev-vdW-DF2 missed our pass mark (0.2 eV and 25%, with differences under 50% off and 85% right in sign). Trends between faces are barely tested. No measured case had a halogen, a precursor or a large ligand, or was on Mo or a compound.", "A random 75 early fragments were searched again, about three times as hard and from another seed. In rev-vdW-DF2 that found a state over 0.1 eV lower (3% of a mean formation energy) in 6 of them, by at most 0.8 eV. The larger ones among them had had about 50 to 65 starts on PET-MAD, where later ones have 112."], "first_starts_that_became_something_else_on_PET-MAD": {"2 I*": 40}, "outcome": "No minimum was found in which it stays whole. In rev-vdW-DF2 the lowest of its starts relaxed to 2 I*.", "run_times": ["a search for a fragment's poses with the learned potential PET-MAD (56 atoms): 127 s on 16 vCPUs (AMD EPYC).", "relaxations with a learned potential, and not DFT (56 atoms): 7 s on one shared H100.", "rev-vdW-DF2 relaxation of a slab, 3 runs (54 to 56 atoms): 20 to 70 s each on 16 vCPUs (AMD EPYC).", "rev-vdW-DF2 single point on a slab, with a search for lower electronic states, 2 runs (54 atoms): 14 to 130 s each on 16 vCPUs (AMD EPYC, Intel Xeon).", "r²SCAN+rVV10 single point on a slab, with a search for lower electronic states (54 atoms): 105 s on 16 vCPUs (Intel Xeon).", "optB88-vdW single point on a slab, with a search for lower electronic states (54 atoms): 19 s on 16 vCPUs (AMD EPYC).", "RPBE single point on a slab, with a search for lower electronic states (54 atoms): 16 s on 16 vCPUs (AMD EPYC)."]}